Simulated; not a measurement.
{"series": "On β-PbF₂(111), a compound of Si hands one Cl to one Pb atom, and leaves with one of the surface's halogen atoms", "what_changes": "the ligands that stay", "about": "These values are gathered from the members' own records, and the series may have further members that aren't given here. A pair of members is compared in the methods that have both. The methods disagree on it if two put it in opposite orders, each by more than any stated margin, and it's otherwise too close to tell if one is within that margin. Signs are counted likewise. A percentage is null where the mean size is within the margin. Agreement between methods doesn't show that they're right.", "quantities": [{"quantity": "the barrier from the lowest earlier minimum on the surface to the saddle, in eV", "methods_and_checks": ["A model of a step in thermal atomic layer etching. Materials and reagents are varied systematically, so this pair needn't be a known or workable etch. A star marks what is bound to the surface. Each gas is the one written molecule, though some would condense or form dimers, as those of Al and Ga do strongly. Plane-wave PAW DFT on slabs in the DFT code, with no zero-point terms. A learned potential proposed the structures, r²SCAN+rVV10 converged them, and any other method is a single point on those. This sort missed our check against the temperatures at which chlorosilanes begin to exchange Cl for F on fluoride powders, which tests only an order. Over 14 cases, the path's highest point over the free reagent in r²SCAN+rVV10 put 16 of 22 like pairs (73%) in the measured order, where the mark was 75% and chance gives 50%. No other reagent or sort of surface was tested. Si(CH₃)₄, which doesn't react, lay above SiCl₄ on 5 of the 5 fluorides that have both values, where the mark was 5 of 6. No single step's measured barrier was found. RPBE has no dispersion term, so can put a state that dispersion binds, as it does a large adsorbed molecule, far too high. The methods' agreement is therefore also counted without it. A search with twice the effort and another seed led DFT to a highest saddle or a product over 0.1 eV lower in 8 of 28 repeated cases (by up to 1.19 eV), and to another sort of outcome in 3. On bare oxides alone, it found a lower one in 4 of 7. "], "members": [{"member": "SiCl₂(CH₃)₂", "note": "F* + SiCl₂(CH₃)₂ → Cl* + SiFCl(CH₃)₂. Si goes to a bridging F that isn't bonded to that Pb atom. Another pose relaxed to a reacted state, so there may be an easier way. With a first anionic ligand this site rebuilds locally, which in three cases gained only 0.1 to 0.2 eV in r²SCAN+rVV10. The other methods probably differ mostly over that, and not over the exchange. The vacancy rebuilds likewise. It's on the prepared surface, which can rebuild to a lower form. Its own record lists a doubt.", "r²SCAN+rVV10": 0.21, "HSE06-D3(BJ)": 0.26, "rev-vdW-DF2": 0.28, "RPBE": 0.52, "ωB97M-V": 0.19}, {"member": "SiHCl(CH₃)₂", "note": "F* + SiHCl(CH₃)₂ → Cl* + SiHF(CH₃)₂. Si goes to a bridging F of the same Pb atom. With a first anionic ligand this site rebuilds locally, which in three cases gained only 0.1 to 0.2 eV in r²SCAN+rVV10. The other methods probably differ mostly over that, and not over the exchange. The vacancy rebuilds likewise. It's on the prepared surface, which can rebuild to a lower form. Its own record lists a doubt.", "r²SCAN+rVV10": 0.43, "HSE06-D3(BJ)": 0.4, "rev-vdW-DF2": 0.48, "RPBE": 0.56, "ωB97M-V": 0.49}], "agreement": {"margin": 0.03, "all methods but RPBE": {"on_each_member's_sign": {"agree": 2, "disagree": 0}, "on_each_pair's_order": {"agree": 1, "disagree": 0}}, "all methods": {"on_each_member's_sign": {"agree": 2, "disagree": 0}, "on_each_pair's_order": {"agree": 1, "disagree": 0}}, "HSE06-D3(BJ) against r²SCAN+rVV10": {"on_each_member's_sign": {"agree": 2, "disagree": 0}, "on_each_pair's_order": {"agree": 1, "disagree": 0}, "mean_difference": 0.01, "mean_absolute_difference_as_percent_of_the_mean_size": 12.5, "mean_absolute_difference_in_changes_between_members_as_percent_of_their_mean_size": 36.4}, "rev-vdW-DF2 against r²SCAN+rVV10": {"on_each_member's_sign": {"agree": 2, "disagree": 0}, "on_each_pair's_order": {"agree": 1, "disagree": 0}, "mean_difference": 0.06, "mean_absolute_difference_as_percent_of_the_mean_size": 18.8, "mean_absolute_difference_in_changes_between_members_as_percent_of_their_mean_size": 9.1}, "ωB97M-V against r²SCAN+rVV10": {"on_each_member's_sign": {"agree": 2, "disagree": 0}, "on_each_pair's_order": {"agree": 1, "disagree": 0}, "mean_difference": 0.02, "mean_absolute_difference_as_percent_of_the_mean_size": 12.5, "mean_absolute_difference_in_changes_between_members_as_percent_of_their_mean_size": 36.4}, "RPBE against r²SCAN+rVV10": {"on_each_member's_sign": {"agree": 2, "disagree": 0}, "on_each_pair's_order": {"agree": 1, "disagree": 0}, "mean_difference": 0.22, "mean_absolute_difference_as_percent_of_the_mean_size": 68.8, "mean_absolute_difference_in_changes_between_members_as_percent_of_their_mean_size": 81.8}}}, {"quantity": "the largest rise on the whole way from the reactants to the products, any desorption included, in eV", "methods_and_checks": ["A model of a step in thermal atomic layer etching. Materials and reagents are varied systematically, so this pair needn't be a known or workable etch. A star marks what is bound to the surface. Each gas is the one written molecule, though some would condense or form dimers, as those of Al and Ga do strongly. Plane-wave PAW DFT on slabs in the DFT code, with no zero-point terms. A learned potential proposed the structures, r²SCAN+rVV10 converged them, and any other method is a single point on those. This sort missed our check against the temperatures at which chlorosilanes begin to exchange Cl for F on fluoride powders, which tests only an order. Over 14 cases, the path's highest point over the free reagent in r²SCAN+rVV10 put 16 of 22 like pairs (73%) in the measured order, where the mark was 75% and chance gives 50%. No other reagent or sort of surface was tested. Si(CH₃)₄, which doesn't react, lay above SiCl₄ on 5 of the 5 fluorides that have both values, where the mark was 5 of 6. No single step's measured barrier was found. RPBE has no dispersion term, so can put a state that dispersion binds, as it does a large adsorbed molecule, far too high. The methods' agreement is therefore also counted without it. A search with twice the effort and another seed led DFT to a highest saddle or a product over 0.1 eV lower in 8 of 28 repeated cases (by up to 1.19 eV), and to another sort of outcome in 3. On bare oxides alone, it found a lower one in 4 of 7. "], "members": [{"member": "SiCl₂(CH₃)₂", "note": "F* + SiCl₂(CH₃)₂ → Cl* + SiFCl(CH₃)₂. Si goes to a bridging F that isn't bonded to that Pb atom. Another pose relaxed to a reacted state, so there may be an easier way. With a first anionic ligand this site rebuilds locally, which in three cases gained only 0.1 to 0.2 eV in r²SCAN+rVV10. The other methods probably differ mostly over that, and not over the exchange. The vacancy rebuilds likewise. It's on the prepared surface, which can rebuild to a lower form. In r²SCAN+rVV10 it is the leaving molecule's desorption (with any later settling of the surface), after the exchange, from the most strongly bound state that a separate search found, into which no path was calculated. Along the path alone it's 0.21 eV. Its own record lists a doubt.", "r²SCAN+rVV10": 0.63, "HSE06-D3(BJ)": 0.77, "rev-vdW-DF2": 0.6, "RPBE": 1.0, "ωB97M-V": 0.68}, {"member": "SiHCl(CH₃)₂", "note": "F* + SiHCl(CH₃)₂ → Cl* + SiHF(CH₃)₂. Si goes to a bridging F of the same Pb atom. With a first anionic ligand this site rebuilds locally, which in three cases gained only 0.1 to 0.2 eV in r²SCAN+rVV10. The other methods probably differ mostly over that, and not over the exchange. The vacancy rebuilds likewise. It's on the prepared surface, which can rebuild to a lower form. In r²SCAN+rVV10 it is the leaving molecule's desorption (with any later settling of the surface), after the exchange, from the most strongly bound state that a separate search found, into which no path was calculated. Along the path alone it's 0.43 eV. Its own record lists a doubt.", "r²SCAN+rVV10": 0.59, "HSE06-D3(BJ)": 0.7, "rev-vdW-DF2": 0.6, "RPBE": 0.84, "ωB97M-V": 0.62}], "agreement": {"margin": 0.03, "all methods but RPBE": {"on_each_member's_sign": {"agree": 2, "disagree": 0}, "on_each_pair's_order": {"agree": 0, "disagree": 0, "too_close_to_tell": 1}}, "all methods": {"on_each_member's_sign": {"agree": 2, "disagree": 0}, "on_each_pair's_order": {"agree": 0, "disagree": 0, "too_close_to_tell": 1}}, "HSE06-D3(BJ) against r²SCAN+rVV10": {"on_each_member's_sign": {"agree": 2, "disagree": 0}, "on_each_pair's_order": {"agree": 1, "disagree": 0}, "mean_difference": 0.125, "mean_absolute_difference_as_percent_of_the_mean_size": 20.5, "mean_absolute_difference_in_changes_between_members_as_percent_of_their_mean_size": 75.0}, "rev-vdW-DF2 against r²SCAN+rVV10": {"on_each_member's_sign": {"agree": 2, "disagree": 0}, "on_each_pair's_order": {"agree": 0, "disagree": 0, "too_close_to_tell": 1}, "mean_difference": -0.01, "mean_absolute_difference_as_percent_of_the_mean_size": 3.3, "mean_absolute_difference_in_changes_between_members_as_percent_of_their_mean_size": 100.0}, "ωB97M-V against r²SCAN+rVV10": {"on_each_member's_sign": {"agree": 2, "disagree": 0}, "on_each_pair's_order": {"agree": 1, "disagree": 0}, "mean_difference": 0.04, "mean_absolute_difference_as_percent_of_the_mean_size": 6.6, "mean_absolute_difference_in_changes_between_members_as_percent_of_their_mean_size": 50.0}, "RPBE against r²SCAN+rVV10": {"on_each_member's_sign": {"agree": 2, "disagree": 0}, "on_each_pair's_order": {"agree": 1, "disagree": 0}, "mean_difference": 0.31, "mean_absolute_difference_as_percent_of_the_mean_size": 50.8, "mean_absolute_difference_in_changes_between_members_as_percent_of_their_mean_size": 300.0}}}, {"quantity": "the saddle's energy from the gas, in eV", "methods_and_checks": ["A model of a step in thermal atomic layer etching. Materials and reagents are varied systematically, so this pair needn't be a known or workable etch. A star marks what is bound to the surface. Each gas is the one written molecule, though some would condense or form dimers, as those of Al and Ga do strongly. Plane-wave PAW DFT on slabs in the DFT code, with no zero-point terms. A learned potential proposed the structures, r²SCAN+rVV10 converged them, and any other method is a single point on those. This sort missed our check against the temperatures at which chlorosilanes begin to exchange Cl for F on fluoride powders, which tests only an order. Over 14 cases, the path's highest point over the free reagent in r²SCAN+rVV10 put 16 of 22 like pairs (73%) in the measured order, where the mark was 75% and chance gives 50%. No other reagent or sort of surface was tested. Si(CH₃)₄, which doesn't react, lay above SiCl₄ on 5 of the 5 fluorides that have both values, where the mark was 5 of 6. No single step's measured barrier was found. RPBE has no dispersion term, so can put a state that dispersion binds, as it does a large adsorbed molecule, far too high. The methods' agreement is therefore also counted without it. A search with twice the effort and another seed led DFT to a highest saddle or a product over 0.1 eV lower in 8 of 28 repeated cases (by up to 1.19 eV), and to another sort of outcome in 3. On bare oxides alone, it found a lower one in 4 of 7. "], "members": [{"member": "SiCl₂(CH₃)₂", "note": "F* + SiCl₂(CH₃)₂ → Cl* + SiFCl(CH₃)₂. Si goes to a bridging F that isn't bonded to that Pb atom. Another pose relaxed to a reacted state, so there may be an easier way. With a first anionic ligand this site rebuilds locally, which in three cases gained only 0.1 to 0.2 eV in r²SCAN+rVV10. The other methods probably differ mostly over that, and not over the exchange. The vacancy rebuilds likewise. It's on the prepared surface, which can rebuild to a lower form. Its own record lists a doubt.", "r²SCAN+rVV10": -0.27, "HSE06-D3(BJ)": -0.26, "rev-vdW-DF2": -0.04, "RPBE": 1.0, "ωB97M-V": -0.3}, {"member": "SiHCl(CH₃)₂", "note": "F* + SiHCl(CH₃)₂ → Cl* + SiHF(CH₃)₂. Si goes to a bridging F of the same Pb atom. With a first anionic ligand this site rebuilds locally, which in three cases gained only 0.1 to 0.2 eV in r²SCAN+rVV10. The other methods probably differ mostly over that, and not over the exchange. The vacancy rebuilds likewise. It's on the prepared surface, which can rebuild to a lower form. Its own record lists a doubt.", "r²SCAN+rVV10": -0.05, "HSE06-D3(BJ)": -0.14, "rev-vdW-DF2": 0.11, "RPBE": 0.84, "ωB97M-V": -0.01}], "agreement": {"margin": 0.03, "all methods but RPBE": {"on_each_member's_sign": {"agree": 1, "disagree": 1}, "on_each_pair's_order": {"agree": 1, "disagree": 0}}, "all methods": {"on_each_member's_sign": {"agree": 0, "disagree": 2}, "on_each_pair's_order": {"agree": 0, "disagree": 1}}, "HSE06-D3(BJ) against r²SCAN+rVV10": {"on_each_member's_sign": {"agree": 2, "disagree": 0}, "on_each_pair's_order": {"agree": 1, "disagree": 0}, "mean_difference": -0.04, "mean_absolute_difference_as_percent_of_the_mean_size": 31.3, "mean_absolute_difference_in_changes_between_members_as_percent_of_their_mean_size": 45.5}, "rev-vdW-DF2 against r²SCAN+rVV10": {"on_each_member's_sign": {"agree": 1, "disagree": 1}, "on_each_pair's_order": {"agree": 1, "disagree": 0}, "mean_difference": 0.195, "mean_absolute_difference_as_percent_of_the_mean_size": 121.9, "mean_absolute_difference_in_changes_between_members_as_percent_of_their_mean_size": 31.8}, "ωB97M-V against r²SCAN+rVV10": {"on_each_member's_sign": {"agree": 1, "disagree": 0, "too_close_to_tell": 1}, "on_each_pair's_order": {"agree": 1, "disagree": 0}, "mean_difference": 0.005, "mean_absolute_difference_as_percent_of_the_mean_size": 21.9, "mean_absolute_difference_in_changes_between_members_as_percent_of_their_mean_size": 31.8}, "RPBE against r²SCAN+rVV10": {"on_each_member's_sign": {"agree": 0, "disagree": 2}, "on_each_pair's_order": {"agree": 0, "disagree": 1}, "mean_difference": 1.08, "mean_absolute_difference_as_percent_of_the_mean_size": 675.0, "mean_absolute_difference_in_changes_between_members_as_percent_of_their_mean_size": 172.7}}}, {"quantity": "the adsorption energy, in eV", "methods_and_checks": ["A model of a step in thermal atomic layer etching. Materials and reagents are varied systematically, so this pair needn't be a known or workable etch. A star marks what is bound to the surface. Each gas is the one written molecule, though some would condense or form dimers, as those of Al and Ga do strongly. Plane-wave PAW DFT on slabs in the DFT code, with no zero-point terms. A learned potential proposed the structures, r²SCAN+rVV10 converged them, and any other method is a single point on those. This sort missed our check against the temperatures at which chlorosilanes begin to exchange Cl for F on fluoride powders, which tests only an order. Over 14 cases, the path's highest point over the free reagent in r²SCAN+rVV10 put 16 of 22 like pairs (73%) in the measured order, where the mark was 75% and chance gives 50%. No other reagent or sort of surface was tested. Si(CH₃)₄, which doesn't react, lay above SiCl₄ on 5 of the 5 fluorides that have both values, where the mark was 5 of 6. No single step's measured barrier was found. RPBE has no dispersion term, so can put a state that dispersion binds, as it does a large adsorbed molecule, far too high. The methods' agreement is therefore also counted without it. A search with twice the effort and another seed led DFT to a highest saddle or a product over 0.1 eV lower in 8 of 28 repeated cases (by up to 1.19 eV), and to another sort of outcome in 3. On bare oxides alone, it found a lower one in 4 of 7. "], "members": [{"member": "SiCl₂(CH₃)₂", "note": "F* + SiCl₂(CH₃)₂ → Cl* + SiFCl(CH₃)₂. The gas is bound as an adduct, by its Si to the surface's F. With a first anionic ligand this site rebuilds locally, which in three cases gained only 0.1 to 0.2 eV in r²SCAN+rVV10. The other methods probably differ mostly over that, and not over the exchange. The vacancy rebuilds likewise. It's on the prepared surface, which can rebuild to a lower form. Its own record lists a doubt.", "r²SCAN+rVV10": -0.71, "HSE06-D3(BJ)": -0.79, "rev-vdW-DF2": -0.41, "RPBE": 0.57, "ωB97M-V": -0.69}, {"member": "SiHCl(CH₃)₂", "note": "F* + SiHCl(CH₃)₂ → Cl* + SiHF(CH₃)₂. With a first anionic ligand this site rebuilds locally, which in three cases gained only 0.1 to 0.2 eV in r²SCAN+rVV10. The other methods probably differ mostly over that, and not over the exchange. The vacancy rebuilds likewise. It's on the prepared surface, which can rebuild to a lower form. Its own record lists a doubt.", "r²SCAN+rVV10": -0.48, "HSE06-D3(BJ)": -0.55, "rev-vdW-DF2": -0.36, "RPBE": 0.27, "ωB97M-V": -0.5}], "agreement": {"margin": 0.03, "all methods but RPBE": {"on_each_member's_sign": {"agree": 2, "disagree": 0}, "on_each_pair's_order": {"agree": 1, "disagree": 0}}, "all methods": {"on_each_member's_sign": {"agree": 0, "disagree": 2}, "on_each_pair's_order": {"agree": 0, "disagree": 1}}, "HSE06-D3(BJ) against r²SCAN+rVV10": {"on_each_member's_sign": {"agree": 2, "disagree": 0}, "on_each_pair's_order": {"agree": 1, "disagree": 0}, "mean_difference": -0.075, "mean_absolute_difference_as_percent_of_the_mean_size": 12.6, "mean_absolute_difference_in_changes_between_members_as_percent_of_their_mean_size": 4.3}, "rev-vdW-DF2 against r²SCAN+rVV10": {"on_each_member's_sign": {"agree": 2, "disagree": 0}, "on_each_pair's_order": {"agree": 1, "disagree": 0}, "mean_difference": 0.21, "mean_absolute_difference_as_percent_of_the_mean_size": 35.3, "mean_absolute_difference_in_changes_between_members_as_percent_of_their_mean_size": 78.3}, "ωB97M-V against r²SCAN+rVV10": {"on_each_member's_sign": {"agree": 2, "disagree": 0}, "on_each_pair's_order": {"agree": 1, "disagree": 0}, "mean_difference": 0.0, "mean_absolute_difference_as_percent_of_the_mean_size": 3.4, "mean_absolute_difference_in_changes_between_members_as_percent_of_their_mean_size": 17.4}, "RPBE against r²SCAN+rVV10": {"on_each_member's_sign": {"agree": 0, "disagree": 2}, "on_each_pair's_order": {"agree": 0, "disagree": 1}, "mean_difference": 1.01, "mean_absolute_difference_as_percent_of_the_mean_size": 170.6, "mean_absolute_difference_in_changes_between_members_as_percent_of_their_mean_size": 230.4}}}, {"quantity": "the reaction energy, in eV", "methods_and_checks": ["A model of a step in thermal atomic layer etching. Materials and reagents are varied systematically, so this pair needn't be a known or workable etch. A star marks what is bound to the surface. Each gas is the one written molecule, though some would condense or form dimers, as those of Al and Ga do strongly. Plane-wave PAW DFT on slabs in the DFT code, with no zero-point terms. A learned potential proposed the structures, r²SCAN+rVV10 converged them, and any other method is a single point on those. This sort missed our check against the temperatures at which chlorosilanes begin to exchange Cl for F on fluoride powders, which tests only an order. Over 14 cases, the path's highest point over the free reagent in r²SCAN+rVV10 put 16 of 22 like pairs (73%) in the measured order, where the mark was 75% and chance gives 50%. No other reagent or sort of surface was tested. Si(CH₃)₄, which doesn't react, lay above SiCl₄ on 5 of the 5 fluorides that have both values, where the mark was 5 of 6. No single step's measured barrier was found. RPBE has no dispersion term, so can put a state that dispersion binds, as it does a large adsorbed molecule, far too high. The methods' agreement is therefore also counted without it. A search with twice the effort and another seed led DFT to a highest saddle or a product over 0.1 eV lower in 8 of 28 repeated cases (by up to 1.19 eV), and to another sort of outcome in 3. On bare oxides alone, it found a lower one in 4 of 7. "], "members": [{"member": "SiCl₂(CH₃)₂", "note": "F* + SiCl₂(CH₃)₂ → Cl* + SiFCl(CH₃)₂. With a first anionic ligand this site rebuilds locally, which in three cases gained only 0.1 to 0.2 eV in r²SCAN+rVV10. The other methods probably differ mostly over that, and not over the exchange. The vacancy rebuilds likewise. It's on the prepared surface, which can rebuild to a lower form. Its own record lists a doubt.", "r²SCAN+rVV10": -0.95, "HSE06-D3(BJ)": -0.63, "rev-vdW-DF2": -0.31, "RPBE": 0.42, "ωB97M-V": -0.89}, {"member": "SiHCl(CH₃)₂", "note": "F* + SiHCl(CH₃)₂ → Cl* + SiHF(CH₃)₂. With a first anionic ligand this site rebuilds locally, which in three cases gained only 0.1 to 0.2 eV in r²SCAN+rVV10. The other methods probably differ mostly over that, and not over the exchange. The vacancy rebuilds likewise. It's on the prepared surface, which can rebuild to a lower form. Its own record lists a doubt.", "r²SCAN+rVV10": -0.87, "HSE06-D3(BJ)": -0.56, "rev-vdW-DF2": -0.25, "RPBE": 0.49, "ωB97M-V": -0.82}], "agreement": {"margin": 0.03, "all methods but RPBE": {"on_each_member's_sign": {"agree": 2, "disagree": 0}, "on_each_pair's_order": {"agree": 1, "disagree": 0}}, "all methods": {"on_each_member's_sign": {"agree": 0, "disagree": 2}, "on_each_pair's_order": {"agree": 1, "disagree": 0}}, "HSE06-D3(BJ) against r²SCAN+rVV10": {"on_each_member's_sign": {"agree": 2, "disagree": 0}, "on_each_pair's_order": {"agree": 1, "disagree": 0}, "mean_difference": 0.315, "mean_absolute_difference_as_percent_of_the_mean_size": 34.6, "mean_absolute_difference_in_changes_between_members_as_percent_of_their_mean_size": 12.5}, "rev-vdW-DF2 against r²SCAN+rVV10": {"on_each_member's_sign": {"agree": 2, "disagree": 0}, "on_each_pair's_order": {"agree": 1, "disagree": 0}, "mean_difference": 0.63, "mean_absolute_difference_as_percent_of_the_mean_size": 69.2, "mean_absolute_difference_in_changes_between_members_as_percent_of_their_mean_size": 25.0}, "ωB97M-V against r²SCAN+rVV10": {"on_each_member's_sign": {"agree": 2, "disagree": 0}, "on_each_pair's_order": {"agree": 1, "disagree": 0}, "mean_difference": 0.055, "mean_absolute_difference_as_percent_of_the_mean_size": 6.0, "mean_absolute_difference_in_changes_between_members_as_percent_of_their_mean_size": 12.5}, "RPBE against r²SCAN+rVV10": {"on_each_member's_sign": {"agree": 0, "disagree": 2}, "on_each_pair's_order": {"agree": 1, "disagree": 0}, "mean_difference": 1.36, "mean_absolute_difference_as_percent_of_the_mean_size": 150.0, "mean_absolute_difference_in_changes_between_members_as_percent_of_their_mean_size": 12.5}}}]}